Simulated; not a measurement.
{"formula": "Gd3CuGeS7", "space_group": "P6_3", "property": "dielectric response", "method": {"name": "r²SCAN finite displacements for the vibrations and the Born charges, by forces and Berry phases, and HSE06 perturbation theory for the electronic permittivity, at 0 K, in its magnetic order and averaged over that order's domains", "program": "dft", "known_error": "In our tests of this method on magnetic insulators in which HSE06 gave a value, most of them with a U, the electronic permittivity was typically 5% from the measured one (12 crystals, whose mean errors reached 10%), and the static one typically 7% (15, many measured at room temperature, whose mean errors reached 21%)."}, "notes": ["Perturbation theory here doesn't take r²SCAN with spin, so the electronic permittivity is HSE06's, on the same structure.", "The indices and the reflectance, at normal incidence, hold well below the gap and above the vibrations, and the polarisability is by Clausius and Mossotti's relation. A single permittivity is a mean over directions, and the single index and the reflectance follow from the mean electronic permittivity. The principal indices are listed lowest first, and the birefringence is their spread.", "Tensors have x along a and y in the plane of a and b, and a Born tensor is that of the atom at its site's listed position, with a row for each direction of the field. An element's sites are numbered in the structure's order.", "The listed frequencies are harmonic, at Γ and transverse, with each degenerate set given once. Stability away from Γ wasn't calculated.", "The static permittivity is for a cell that keeps its shape, so it leaves out any part from a piezoelectric strain.", "The remaining notes are on the crystal's structure and ground state.", "The gap in r²SCAN is typically 20 to 30% too narrow, by our tests.", "r²SCAN can choose the wrong magnetic order, or give one to a crystal that really has none."], "caution": "The crystal's structure or ground state is in some doubt; see the notes after the results.", "structure": {"cell": {"a": 9.96, "c": 5.824}, "sites": [["Gd", "6c", 0.1315, 0.3573, 0], ["Cu", "2a", 0, 0, 0.0496], ["Ge", "2b", "1/3", "2/3", 0.417], ["S", "2b", "1/3", "2/3", 0.7921], ["S", "6c", 0.0961, 0.2555, 0.533], ["S", "6c", 0.1008, 0.58, 0.2601]], "relaxed_in": "r²SCAN", "starting_structure": "a calculated one from the Materials Project"}, "values": {"static_permittivity": 15.4, "electronic_permittivity": 6.7, "ionic_permittivity": 8.73, "refractive_index": 2.59, "principal_refractive_indices": [2.563, 2.6, 2.6], "birefringence": 0.037, "reflectance_below_the_gap": 0.196, "electronic_polarisability_Å3_per_formula_unit": 39.1, "static_permittivity_tensor": [[14.4, 0, 0], [0, 14.4, 0], [0, 0, 17.6]], "electronic_permittivity_tensor": [[6.76, 0, 0], [0, 6.76, 0], [0, 0, 6.57]], "born_charges_e": [{"site": "Gd", "mean": 4.08, "tensor": [[3.46, -0.18, 0.35], [-0.07, 4.99, 0.54], [0.21, -0.01, 3.78]]}, {"site": "Cu", "mean": 0.25, "tensor": [[0.15, -0.02, 0], [0.02, 0.15, 0], [0, 0, 0.45]]}, {"site": "Ge", "mean": 2.94, "tensor": [[2.75, 0.19, 0], [-0.19, 2.75, 0], [0, 0, 3.32]]}, {"site": "S1", "mean": -2.13, "tensor": [[-1.96, -0.05, 0], [0.05, -1.96, 0], [0, 0, -2.48]]}, {"site": "S2", "mean": -2.29, "tensor": [[-2.85, -0.13, 0.09], [-0.26, -1.55, -0.19], [0, -0.17, -2.49]]}, {"site": "S3", "mean": -2.14, "tensor": [[-2.5, 0.16, 0.15], [0.27, -2.2, -0.18], [0.27, -0.12, -1.72]]}], "infrared_active_frequencies_cm-1": [48, 70, 76, 102, 113, 128, 129, 147, 168, 169, 194, 207, 215, 234, 241, 255, 295, 315, 327, 368, 381, 428], "permittivity_that_each_adds": [0.48, 0.64, 0.03, 0.27, 0.49, 1.28, 0.35, 0.35, 1.35, 0.19, 0.13, 0.02, 0.43, 0.16, 2.0, 0.18, 0.04, 0.02, 0.01, 0.0, 0.2, 0.09], "other_optical_frequencies_cm-1": [77, 83, 84, 85, 89, 102, 113, 127, 128, 152, 182, 197, 210, 217, 237, 254, 254, 278, 280, 304, 325, 368, 393, 428], "highest_polar_longitudinal_frequency_cm-1": 440}, "ground_state": {"method": "r²SCAN", "program": "dft", "energy_above_hull_meV_per_atom": 0, "magnetic_order": "ferrimagnetic", "kind_of_order_is_decided_in_this_method": false}, "notes_on_the_results": {"notes": ["Of the 8.73 that the ions add to the mean permittivity, 2.00 comes from the vibration at 241 cm⁻¹ (kinetic energy 85% S), 1.35 from that at 168 cm⁻¹ (63% S and 27% Gd) and 1.28 from that at 128 cm⁻¹ (39% Cu, 35% Gd and 25% S). The lowest vibration that adds 0.1 or more is at 48 cm⁻¹ (80% Gd and 14% S), and adds 0.48. The polar vibrations' mean frequency, weighted by what each adds and taken over inverse squares, is 117 cm⁻¹.", "The lowest optical vibration's kinetic energy is 80% Gd and 14% S, and the highest one's 71% S and 29% Ge.", "For comparison, the crystal was relaxed again and calculated wholly in PBEsol. Its volume there is 4.3% smaller. Its gap on the k-mesh is then 1.23 eV. That gives a mean electronic permittivity of 8.98 and a static one of 17.3, with the lowest vibration at 51 cm⁻¹. That relaxation, and any run in PBEsol with phonons or Berry phases, count in this record's times, but not in its values.", "The remaining notes are on the crystal's structure and ground state.", "The magnetic order is undecided, since the lowest states are too close to rank with confidence."]}, "run_times": {"this_property": ["r²SCAN finite-difference Γ-point phonons with their ground state (24 atoms, 45 k-points, spin-polarised): 55 min on 16 vCPUs (Intel Xeon).", "r²SCAN single point with Berry-phase polarisation, 73 runs (24 atoms, 45 k-points, spin-polarised): 28 s to 1.9 min each on 16 vCPUs, summing to 81 min.", "HSE06 single point (24 atoms, 12 k-points, spin-polarised): 2.2 min on 16 vCPUs (Intel Xeon).", "HSE06 DFPT permittivity and Born charges with their ground state (24 atoms, 12 k-points, further k-points of its own for the field's response, spin-polarised): 37 min on 32 vCPUs (Intel Xeon).", "PBEsol single point (24 atoms, 36 k-points, spin-polarised): 69 s on 4 vCPUs (AMD EPYC).", "PBEsol single point (24 atoms, 112 k-points, spin-polarised): 56 s on 16 vCPUs (AMD EPYC).", "PBEsol relaxation (24 atoms, 36 k-points, spin-polarised, 6 steps): 36 s on 16 vCPUs (AMD EPYC).", "PBEsol single point with band energies, 2 runs (24 atoms, 112 k-points, spin-polarised): 70 s (bands at 25 k-points) and 2.2 min (bands at 116 k-points) on 16 vCPUs (AMD EPYC).", "PBEsol DFPT Γ-point phonons, permittivity and Born charges with their ground state (24 atoms, 96 k-points, further k-points of its own for the field's response, spin-polarised): 35 min on 16 vCPUs (Intel Xeon).", "Together these used 67 vCPU-hours."]}}